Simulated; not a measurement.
{"material": "amorphous Y₀.₇Pr₀.₃O₁.₅ on monolayer MoS₂", "family": "amorphous insulators on monolayer channels", "design": {"channel": "MoS2", "host": "Y", "guest": "Pr", "share": 0.3, "nitrogen": 0}, "what": "one cell of amorphous Y₀.₇Pr₀.₃O₁.₅", "formula": "Pr12Y28O60", "method": "Quenched from the melt with the learned potential PET-MAD, which also gave the vibrations, and relaxed with its cell in r²SCAN (our DFT code). The gap with vibrations is from one snapshot, so its difference from the gap at rest is noisy. A gap is at Γ. It passes over one filled level for every 20 anions, and up to as many empty ones that are spread over fewer than ten atoms. The optical permittivity is from r²SCAN in VASP.", "check_against_measurements": {"summary": "This method failed its check, against 20 barriers for holes by photoemission on MoS₂ and WS₂ of one or more layers. A change of insulator was 1.31 eV off (root mean square), where 0.5 was allowed and predicting no change gives 1.28. The values were 1.0 eV off, and the worst, one each of TiO₂ and ZnO, 2.5 eV. Three changes of channel on silica were 0.95 eV off, against 0.57. Six conduction edges by internal photoemission were from 0.4 eV too low to 1.4 eV too high. These figures are from before hydrogen was tethered to the anions in the melt. The channel's gap, which the barrier for electrons subtracts, is unchecked, as are the density, the permittivity and the bonds.", "properties": {}}, "known_limit": "Where our DFT code holds a lanthanide's 4f shell in the core, it uses pslibrary's PAW files with an added f projector. That projector was set by agreement with VASP, so a repeat in VASP isn't wholly independent.", "caveats": ["The learned potential treated Pr as La. DFT has Pr with its 4f shell in the core, so the edges leave out any 4f levels.", "By our own rule, a cell is partly crystallised if its cations' strongest Bragg peak is over half a perfect crystal's. Glassy ones have 0.15 to 0.4 of it, and some lie between.", "The hybrid's gaps of these glasses can miss those of real films by about 2 eV either way. Silica's is 9.9 eV against a measured 8.9 (Afanas'ev and Stesmans, 2000)."], "quench_ps": 13.8, "partly_crystallised": false, "density_g_cm3": 5.401, "optical_permittivity_zz": 3.893, "gap_ev": {"r2scan": 3.977, "hse06": 4.957, "dielectric_dependent_pbe0": 5.753, "dielectric_dependent_pbe0_with_vibrations": 5.605}, "cations": {"Pr": {"anions_around": 6.667, "median_bond_angstrom": 2.455}, "Y": {"anions_around": 6.036, "median_bond_angstrom": 2.275}}, "largest_force_left_ev_angstrom": 0.028, "structure_from_learned_potential": {"lattice_angstrom": [[11.794, 0.0, 0.0], [0.0, 11.794, 0.0], [0.0, 0.0, 11.794]], "sites_fractional": [["O", 0.0963, 0.245, 0.8129], ["Y", 0.3048, 0.6143, 0.7092], ["O", 0.8696, 0.3309, 0.8363], ["O", 0.8702, 0.45, 0.339], ["Y", 0.541, 0.9197, 0.0542], ["Y", 0.0765, 0.2434, 0.2448], ["O", 0.7128, 0.6749, 0.81], ["Y", 0.7944, 0.3845, 0.1659], ["O", 0.9246, 0.0597, 0.9431], ["O", 0.4329, 0.0495, 0.4069], ["Pr", 0.9472, 0.0709, 0.7528], ["O", 0.6923, 0.0197, 0.4009], ["Y", 0.67, 0.6289, 0.635], ["O", 0.5577, 0.5211, 0.9453], ["O", 0.6652, 0.2805, 0.5541], ["Pr", 0.2934, 0.9848, 0.2919], ["Pr", 0.0813, 0.0958, 0.4985], ["Y", 0.8202, 0.31, 0.4527], ["O", 0.3381, 0.0735, 0.7983], ["Y", 0.0357, 0.9556, 0.0563], ["O", 0.5261, 0.1156, 0.9816], ["O", 0.4904, 0.6107, 0.7056], ["Y", 0.7539, 0.6076, 0.3667], ["Pr", 0.776, 0.8463, 0.8713], ["O", 0.654, 0.7266, 0.2715], ["O", 0.5322, 0.2658, 0.7762], ["O", 0.1531, 0.73, 0.6749], ["O", 0.1204, 0.1303, 0.0936], ["O", 0.3159, 0.3013, 0.9396], ["Y", 0.4756, 0.909, 0.5203], ["Y", 0.4669, 0.65, 0.4172], ["O", 0.4441, 0.3467, 0.1439], ["Pr", 0.7672, 0.896, 0.5305], ["O", 0.0857, 0.3833, 0.1115], ["O", 0.3764, 0.8081, 0.3886], ["O", 0.1885, 0.1471, 0.3446], ["O", 0.4451, 0.7491, 0.0502], ["O", 0.5791, 0.0363, 0.6101], ["O", 0.3485, 0.8464, 0.6291], ["Y", 0.5258, 0.3851, 0.3046], ["Y", 0.0056, 0.6128, 0.9736], ["Pr", 0.0386, 0.5448, 0.3384], ["Pr", 0.2986, 0.1026, 0.9973], ["O", 0.5989, 0.7699, 0.5245], ["O", 0.8969, 0.239, 0.6187], ["O", 0.1469, 0.8563, 0.1816], ["Y", 0.5046, 0.3257, 0.9663], ["O", 0.861, 0.8986, 0.7043], ["Y", 0.2357, 0.8993, 0.7635], ["Y", 0.5155, 0.7044, 0.8709], ["O", 0.944, 0.1998, 0.3715], ["O", 0.9007, 0.6957, 0.2736], ["O", 0.607, 0.53, 0.4744], ["O", 0.7023, 0.9827, 0.1299], ["O", 0.6991, 0.4539, 0.7132], ["O", 0.1091, 0.0053, 0.6803], ["O", 0.3682, 0.9589, 0.1064], ["Y", 0.2662, 0.7849, 0.0404], ["Pr", 0.513, 0.4076, 0.6302], ["O", 0.6653, 0.4893, 0.2384], ["O", 0.1589, 0.9248, 0.4255], ["O", 0.1812, 0.4064, 0.3181], ["Pr", 0.7372, 0.1351, 0.0078], ["O", 0.3133, 0.5934, 0.514], ["O", 0.8673, 0.5082, 0.0376], ["Y", 0.2521, 0.3967, 0.4938], ["O", 0.6896, 0.2561, 0.3182], ["Pr", 0.269, 0.4488, 0.1294], ["Y", 0.0194, 0.8448, 0.3265], ["O", 0.8796, 0.2168, 0.1424], ["Y", 0.8217, 0.0767, 0.2867], ["O", 0.9178, 0.9417, 0.1999], ["O", 0.1646, 0.2678, 0.5929], ["O", 0.1759, 0.6152, 0.0527], ["Y", 0.5331, 0.0667, 0.7892], ["O", 0.8259, 0.675, 0.5389], ["O", 0.5664, 0.8932, 0.8671], ["Y", 0.7915, 0.8055, 0.1595], ["O", 0.6697, 0.7618, 0.0288], ["Y", 0.2282, 0.773, 0.5026], ["O", 0.3128, 0.424, 0.6874], ["O", 0.692, 0.3326, 0.0097], ["O", 0.042, 0.4831, 0.5445], ["O", 0.9275, 0.7847, 0.9996], ["O", 0.4246, 0.5467, 0.2693], ["Y", 0.2704, 0.2518, 0.7559], ["Y", 0.7455, 0.4896, 0.8907], ["Y", 0.0114, 0.3679, 0.6964], ["Pr", 0.561, 0.6158, 0.1303], ["O", 0.4306, 0.3306, 0.4602], ["Pr", 0.0022, 0.2694, 0.9795], ["O", 0.3253, 0.7344, 0.8535], ["O", 0.0664, 0.7009, 0.4455], ["O", 0.9918, 0.5508, 0.7928], ["O", 0.7267, 0.0987, 0.8128], ["Y", 0.733, 0.2639, 0.7245], ["Y", 0.5762, 0.15, 0.4538], ["O", 0.1847, 0.9264, 0.9433], ["Y", 0.9954, 0.6479, 0.6235], ["O", 0.9202, 0.9665, 0.4313]]}, "structure_after_r2scan": {"lattice_angstrom": [[11.848, 0.25, 0.223], [0.25, 11.108, -0.447], [0.223, -0.447, 12.036]], "sites_fractional": [["O", 0.0966, 0.2417, 0.8289], ["Y", 0.3161, 0.6157, 0.6804], ["O", 0.7984, 0.3022, 0.9046], ["O", 0.8432, 0.4802, 0.3523], ["Y", 0.5408, 0.9075, 0.0414], ["Y", 0.0798, 0.2651, 0.2572], ["O", 0.741, 0.6687, 0.7819], ["Y", 0.7659, 0.3905, 0.206], ["O", 0.924, 0.0729, 0.9513], ["O", 0.441, 0.0437, 0.399], ["Pr", 0.0042, 0.0427, 0.7742], ["O", 0.7038, 0.0033, 0.3921], ["Y", 0.6574, 0.6706, 0.6257], ["O", 0.5828, 0.5021, 0.9191], ["O", 0.6969, 0.2481, 0.5574], ["Pr", 0.2952, 0.9988, 0.2863], ["Pr", 0.0768, 0.1178, 0.5058], ["Y", 0.8285, 0.383, 0.5104], ["O", 0.3472, 0.0827, 0.7976], ["Y", 0.0309, 0.9698, 0.0589], ["O", 0.5289, 0.121, 0.9675], ["O", 0.5044, 0.5958, 0.6965], ["Y", 0.7195, 0.641, 0.3737], ["Pr", 0.7834, 0.8533, 0.8742], ["O", 0.6589, 0.7396, 0.2399], ["O", 0.5579, 0.2607, 0.7671], ["O", 0.1509, 0.7202, 0.6706], ["O", 0.1181, 0.1569, 0.0985], ["O", 0.322, 0.3327, 0.9306], ["Y", 0.4806, 0.8886, 0.491], ["Y", 0.4309, 0.6186, 0.3717], ["O", 0.3647, 0.2619, 0.1491], ["Pr", 0.7879, 0.9545, 0.5583], ["O", 0.0461, 0.427, 0.1415], ["O", 0.3556, 0.7991, 0.3727], ["O", 0.2004, 0.1873, 0.3683], ["O", 0.448, 0.728, 0.0428], ["O", 0.5869, 0.9997, 0.6021], ["O", 0.3658, 0.8197, 0.6165], ["Y", 0.5009, 0.3351, 0.2482], ["Y", 0.9945, 0.604, 0.0522], ["Pr", 0.0207, 0.551, 0.3528], ["Pr", 0.3017, 0.1247, 0.0055], ["O", 0.5644, 0.7121, 0.4693], ["O", 0.9288, 0.1825, 0.6594], ["O", 0.1488, 0.8789, 0.172], ["Y", 0.5079, 0.3257, 0.9427], ["O", 0.9066, 0.8715, 0.7098], ["Y", 0.2679, 0.901, 0.7649], ["Y", 0.5207, 0.6821, 0.8691], ["O", 0.9476, 0.2456, 0.3898], ["O", 0.9394, 0.6936, 0.2334], ["O", 0.6807, 0.5071, 0.5305], ["O", 0.7112, 0.9631, 0.0712], ["O", 0.818, 0.4116, 0.7079], ["O", 0.1532, 0.9812, 0.6467], ["O", 0.3665, 0.9622, 0.0965], ["Y", 0.2682, 0.786, 0.0278], ["Pr", 0.5357, 0.3958, 0.6171], ["O", 0.6104, 0.5039, 0.2922], ["O", 0.1579, 0.944, 0.4079], ["O", 0.1801, 0.4238, 0.3203], ["Pr", 0.7295, 0.1512, 0.0156], ["O", 0.3044, 0.5753, 0.4938], ["O", 0.8034, 0.5244, 0.0773], ["Y", 0.2663, 0.3665, 0.4747], ["O", 0.6665, 0.2337, 0.2968], ["Pr", 0.2543, 0.446, 0.1178], ["Y", 0.022, 0.8595, 0.3143], ["O", 0.8682, 0.2277, 0.1533], ["Y", 0.8302, 0.1072, 0.3081], ["O", 0.9105, 0.9572, 0.204], ["O", 0.1563, 0.2918, 0.6079], ["O", 0.1768, 0.6228, 0.0527], ["Y", 0.541, 0.0508, 0.7825], ["O", 0.8009, 0.7438, 0.5252], ["O", 0.5601, 0.8756, 0.8564], ["Y", 0.7948, 0.8068, 0.1433], ["O", 0.6743, 0.7363, 0.0023], ["Y", 0.2133, 0.8038, 0.5109], ["O", 0.3391, 0.4113, 0.6669], ["O", 0.614, 0.3428, 0.0951], ["O", 0.9802, 0.4989, 0.5619], ["O", 0.9279, 0.7883, 0.0006], ["O", 0.4074, 0.5169, 0.2086], ["Y", 0.2682, 0.2627, 0.759], ["Y", 0.778, 0.5066, 0.8863], ["Y", 0.0031, 0.3745, 0.7153], ["Pr", 0.5856, 0.5924, 0.1136], ["O", 0.4534, 0.328, 0.44], ["Pr", 0.9822, 0.2901, 0.9924], ["O", 0.3336, 0.7319, 0.8435], ["O", 0.0505, 0.7294, 0.4543], ["O", 0.973, 0.4825, 0.8885], ["O", 0.7314, 0.0547, 0.804], ["Y", 0.7525, 0.2324, 0.734], ["Y", 0.5845, 0.1483, 0.4386], ["O", 0.1742, 0.94, 0.9286], ["Y", 0.9747, 0.6987, 0.6197], ["O", 0.9285, 0.9991, 0.4353]]}, "run_times": ["r²SCAN and HSE06 on the channel in our DFT code, 2 runs (3 to 12 atoms): 8 to 30 s each on 16 vCPUs (AMD EPYC, Intel Xeon).", "melt, quench and vibrations of the glass with PET-MAD, 6 runs (100 atoms): 1,886 to 2,289 s each on 4 vCPUs (AMD EPYC).", "r²SCAN relaxation of the glass in our DFT code, 6 runs (100 atoms): 121 to 597 s each on 16 vCPUs (AMD EPYC, Intel Xeon).", "levels of the glass in our DFT code, once with HSE06 and twice with dielectric-dependent PBE0, 6 runs (100 atoms): 239 to 420 s each on 16 vCPUs (AMD EPYC, Intel Xeon).", "melt and quench of the film with PET-MAD, 16 runs (112 atoms): 1,310 to 2,266 s each on 4 vCPUs (AMD EPYC).", "relaxation of the sheet on the film with PET-MAD and D3, 16 runs (148 atoms): 244 to 1,147 s each on 4 vCPUs (AMD EPYC, Intel Xeon).", "r²SCAN+rVV10 relaxation of the stack in our DFT code, 16 runs (148 atoms): 97 to 391 s each on 16 vCPUs (AMD EPYC, Intel Xeon)."]}